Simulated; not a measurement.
{"formula": "HfMnAs2", "space_group": "P-3m1", "property": "magnetocrystalline anisotropy and orbital moments", "method": {"name": "r²SCAN with spin–orbit coupling, in the projected form, by second variation, summed by tetrahedra", "program": "dft", "known_error": "On 20 ferromagnetic metals in our tests, given their measured structures and orders, it had the measured easy direction for 16 and the anisotropy constant within a factor of two for 10, but another order can reverse its sign. r²SCAN has no unique form for spins that can tilt. On 60 random magnets with small cells, in the DFT code but with smearing, older PAW data and coarser k-meshes, the spin–orbit part in its multicollinear form, which we trust less, differed from the projected form's by a median of 21%, and had the other sign for 6. In the projected form, second variation came within 10% of self-consistent runs for 56 of the 58 of those that had both."}, "notes": ["With so heavy an element, second variation can be a third off a self-consistent result.", "The anisotropy is for 0 K, and includes the dipolar energy. We haven't tested the orbital moments against measurements.", "An element's sites are numbered as they come in the structure.", "The remaining notes are on the crystal's structure and ground state.", "r²SCAN can give a metal moments that are too large, or that the real one lacks, and can choose the wrong order."], "structure": {"cell": {"a": 3.758, "c": 12.424}, "sites": [["Hf", "2d", "1/3", "2/3", 0.1263], ["Mn", "2d", "1/3", "2/3", 0.3806], ["As", "1a", 0, 0, 0], ["As", "1b", 0, 0, 0.5], ["As", "2d", "1/3", "2/3", 0.7417]], "relaxed_in": "r²SCAN", "starting_structure": "a calculated one from the Open Quantum Materials Database"}, "values": {"anisotropy_constant_MJ_per_m3": -1.17, "anisotropy_energy_meV_per_magnetic_atom": -0.56, "easy_plane_at_right_angles_to": "c", "direction_is_clear_of_the_k_point_error": true, "field_that_turns_it_out_of_the_plane_T": 4.7, "spin_magnetisation_T": 0.63, "orbital_moments_μB": {"spins along c": {"Hf": -0.007, "Mn": 0.014, "As2": 0.007, "As3": 0.005}, "spins along a": {"Hf": -0.001, "Mn": 0.024, "As2": 0.008, "As3": 0.006}}}, "ground_state": {"method": "r²SCAN", "program": "dft", "energy_above_hull_meV_per_atom": 31, "magnetic_order": "ferromagnetic"}, "notes_on_the_results": {"notes": ["Spin–orbit coupling is added to the collinear state by second variation. In r²SCAN the spin moments within atomic spheres are Mn 4.02, As2 −0.16 μB.", "The spins lie in the plane at right angles to c. Along c they cost 0.56 meV per magnetic atom more, so K = −1.17 MJ/m³, to within about 0.02 from the k-points and how they are summed.", "In meV per magnetic atom, the energy along a less that along c is made of −0.49 from spin–orbit coupling in second variation with smearing, +0.01 from removing the smearing and −0.07 from the dipolar fields between the atoms (without a sample's shape). Half the change in each element's spin–orbit energy is Hf −0.29, Mn −0.09, As −0.09. That splits what two elements cause together equally between them, and would add up to the first part if second order were exact.", "Orbital moments are means over a site's atoms, projected on orthogonalised (Löwdin) atomic orbitals, in second variation, and positive where parallel to the atom's spin.", "As a magnet it has no easy axis, and so no magnetic hardness.", "The dipolar part is summed over the spin density of the run without spin–orbit coupling. It leaves out each atom's field on itself, taking an atom to be all the points that lie nearest to it.", "In its projected form, r²SCAN sees the spin density only along the direction that is being tested, so a tilt of the spins away from that direction has no exchange field.", "The finest k-mesh has 8,100 points. The directions' energies are summed on it by tetrahedra, which have no smearing but converge more slowly with the k-mesh. The density, the spin and orbital moments and the elements' shares have a Gaussian smearing of 0.1 eV. The PAW data and the cutoff, of 528 eV, are the defaults of the DFT code.", "The remaining notes are on the crystal's structure and ground state.", "The crystal lies 31 meV per atom above another structure of this formula, one from our own calculations in space group P-3m1 too but with its atoms arranged differently."]}, "run_times": {"this_property": ["r²SCAN single point (8 atoms, 300 k-points, spin-polarised): 50 s on 4 vCPUs (Intel Xeon).", "NumPy and SciPy, dipolar sum over the spin density: 8 s on 4 vCPUs (Intel Xeon).", "r²SCAN single point with force-theorem magnetic anisotropy, continued from the converged state, 2 runs (8 atoms, 300 k-points, spin-polarised): 10 min (2,400-point k-mesh for the non-self-consistent bands) and 17 min (8,100-point k-mesh for the non-self-consistent bands) on 4 vCPUs (Intel Xeon).", "Together these used 1.9 vCPU-hours."]}}